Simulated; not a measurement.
{"formula": "KCeCuTe4", "space_group": "P4/nmm", "property": "band gap", "method": {"name": "HSE06, without phonons or spin–orbit coupling", "program": "dft", "known_error": "In our tests HSE06 left no gap in two magnets that are measured to have one of about 1 eV or more."}, "notes": ["The calculation keeps the crystal's symmetry, so it could miss a gap that needs orbitals or charges to order, or atoms to pair.", "The remaining notes are on the crystal's structure and ground state.", "r²SCAN leaves the 4f electron of trivalent Ce at the Fermi level, which can make an insulator a metal. A partly filled 4f shell has several states in r²SCAN, and a calculation can end in one that is up to 0.1 eV per atom above the lowest.", "r²SCAN+rVV10 can give a metal moments that are too large, or that the real one lacks, and can choose the wrong order."], "caution": "Some of these results are doubtful; see the notes after them.", "structure": {"origin_choice": 2, "cell": {"a": 4.425, "c": 21.108}, "sites": [["K", "2c", 0.25, 0.25, 0.1419], ["Ce", "2c", 0.25, 0.25, 0.5993], ["Cu", "2a", 0.75, 0.25, 0], ["Te", "2c", 0.25, 0.25, 0.4431], ["Te", "2c", 0.25, 0.25, 0.9299], ["Te", "4f", 0.75, 0.25, 0.2809]], "relaxed_in": "r²SCAN+rVV10", "starting_structure": "a calculated one from the Materials Project"}, "values": {"band_gap_eV": 0.0}, "ground_state": {"method": "r²SCAN+rVV10", "program": "dft", "energy_above_hull_meV_per_atom": 0, "band_gap_eV": 0.0, "magnetic_order": "ferromagnetic", "kind_of_order_is_decided_in_this_method": false}, "notes_on_the_results": {"notes": ["Neither spin has a gap at the Fermi level in HSE06.", "HSE06's state is the lower of two that were found with the d or f orbitals filled differently, by 130 meV per atom.", "The moments change markedly in HSE06: one on Ce is 1.00 μB and has turned over, against 0.99 μB in r²SCAN+rVV10.", "The remaining notes are on the crystal's structure and ground state.", "The magnetic order is undecided, since the lowest states are too close to rank with confidence."]}, "run_times": {"this_property": ["HSE06 single point with band energies (14 atoms, 36 k-points, bands at 9 k-points, spin-polarised): 23 min on 16 vCPUs (AMD EPYC).", "HSE06 single point with band energies (14 atoms, 36 k-points, bands at 9 k-points, spin-polarised): 7.7 min on 32 vCPUs (AMD EPYC).", "PBEsol+U single point, 2 runs (14 atoms, 16 k-points, spin-polarised): 43 to 44 s each on 4 vCPUs (AMD EPYC).", "PBEsol+U search for the lowest filling of the orbitals (14 atoms, 16 k-points, spin-polarised, light settings): 33 s on 4 vCPUs (AMD EPYC).", "Together these used 10 vCPU-hours."]}}